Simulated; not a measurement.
{"formula": "Zr2NiP", "space_group": "Amm2", "property": "relaxed structure and formation energy", "method": {"name": "r²SCAN", "program": "dft", "known_error": "On compounds other than oxides and halides in our tests, it missed measured formation enthalpies by 0.06 eV per atom and volumes by 1.6% on average. Its competing phases and elements may have used any of our builds. Put on one zero, their energies agreed within 0.13 meV per atom in nine of ten, but about one magnetic run in fifty ended in another state."}, "notes": ["A learned potential took the relaxation's first steps, and DFT finished it. No distortion of lower symmetry was looked for, except any that an order of spins or orbitals brings, so the crystal may be unstable against one.", "The hull is built from a list of measured and predicted phases of these elements, in the same method. Most of those were relaxed by a learned potential and then loosely by DFT, which in a few left the potential's cell as it was.", "In our tests the cohesive energies of 22 transition metals missed by 0.4 eV per atom on average, and a compound carries its elements' errors in proportion.", "The states at the Fermi level are averaged over about 0.1 eV.", "A label such as Zr1 counts that element's sites, in the structure's order.", "The formation energy is relative to ω-Zr (lower in r²SCAN than its usual form), ferromagnetic fcc Ni and black P (measured enthalpies usually start from red P or else from white P, which lies higher)."], "structure": {"cell": {"a": 3.668, "b": 3.671, "c": 9.917}, "sites": [["Zr", "2a", 0, 0, 0], ["Zr", "2b", 0.5, 0, 0.2941], ["Ni", "2a", 0, 0, 0.715], ["P", "2b", 0.5, 0, 0.5753]], "relaxed_in": "r²SCAN", "before_relaxation": {"source": "a calculated one from the Alexandria database", "space_group": "Amm2", "cell": {"a": 3.687, "b": 3.682, "c": 9.956}, "sites": [["Zr", "2a", 0, 0, 0], ["Zr", "2b", 0.5, 0, 0.2948], ["Ni", "2a", 0, 0, 0.7153], ["P", "2b", 0.5, 0, 0.5747]]}}, "values": {"formation_energy_eV_per_atom": -1.065, "energy_above_hull_meV_per_atom": 17, "cohesive_energy_eV_per_atom": 5.92, "band_gap_eV": 0.0, "states_at_fermi_level_per_eV_per_atom": 0.68, "unenhanced_sommerfeld_coefficient_mJ_per_K2_per_mol_of_atoms": 1.61, "density_g_per_cm3": 6.77, "volume_Å3_per_atom": 16.69, "magnetic_order": "none", "dimensions_of_bonding": 3, "is_polar": true, "nearest_neighbours_Å": {"Ni–P": 2.3, "Zr–P": 2.7, "Zr–Ni": 2.71}, "neighbours": {"Zr1": "4 P at 2.70 Å, 3 Ni (2 at 2.81 and 1 at 2.83 Å) and 10 Zr (4 at 3.30, 2 at 3.45 and 4 at 3.67 Å)", "Zr2": "4 Ni at 2.71 Å, 3 P (1 at 2.79 and 2 at 2.84 Å) and 10 Zr (4 at 3.30, 2 at 3.45 and 4 at 3.67 Å)", "Ni": "2 P at 2.30 Å (106° apart) and 7 Zr (4 at 2.71, 2 at 2.81 and 1 at 2.83 Å)", "P": "2 Ni at 2.30 Å (106° apart) and 7 Zr (4 at 2.70, 1 at 2.79 and 2 at 2.84 Å)"}, "shortest_distances_of_other_pairs_Å": {"Ni–Ni": 3.67}, "lowest_mixture_of_other_formulas": [{"formula": "Zr2NiP2", "space_group": "P6_3/mmc", "share_of_atoms": 0.375, "formation_energy_eV_per_atom": -1.42, "structure_is_from": "the Materials Project"}, {"formula": "Zr9Ni2P4", "space_group": "P4/mbm", "share_of_atoms": 0.375, "formation_energy_eV_per_atom": -1.071, "structure_is_from": "the Materials Project"}, {"formula": "ZrNi", "space_group": "Cmcm", "share_of_atoms": 0.25, "formation_energy_eV_per_atom": -0.456, "structure_is_from": "the Materials Project"}], "energy_above_that_mixture_meV_per_atom": -16}, "notes_on_the_results": {"notes": ["Through its 4 P, Zr1 shares edges with 6 Zr, and corners with 12 Zr (Zr–P–Zr 74 to 148°). Through its 3 P, Zr2 shares edges with 2 Zr, and corners with 14 Zr (Zr–P–Zr 74 to 140°). That count leaves out Ni.", "The crystal lies 17 meV per atom above another structure of this formula, one from the Materials Project in space group P2_1/m. That structure has a formation energy of −1.082 eV per atom and 16.7 Å³ per atom, and is listed with 8 atoms in its primitive cell. On its own mesh of k-points, that structure's gap is zero in r²SCAN. The Materials Project or the COD lists a sample in that space group.", "No lower state came from starting with parallel or opposed spins."]}, "run_times": {"relaxation_and_ground_state": ["The learned potential PET-OMat, first guess at the structure, which DFT may not use (4 atoms): 9 s on 4 vCPUs (AMD EPYC).", "r²SCAN single point, 11 runs: from 7 s (4 atoms, 480 k-points, light settings) to 34 s (8 atoms, 270 k-points, spin-polarised, light settings) on 4 vCPUs, summing to 2.8 min.", "r²SCAN relaxation (4 atoms, 576 k-points, 5 steps): 16 s on 4 vCPUs (AMD EPYC).", "r²SCAN relaxation (4 atoms, 3,234 k-points, 5 steps): 23 s on 16 vCPUs (AMD EPYC).", "r²SCAN single point with band energies (4 atoms, 672 k-points, bands at 518 k-points): 18 s on 4 vCPUs (AMD EPYC).", "Together these used 20 vCPU-minutes."]}}